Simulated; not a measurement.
{"formula": "Ca3MgTe4", "space_group": "P4/mmm", "property": "relaxed structure and formation energy", "method": {"name": "r²SCAN+rVV10", "program": "dft"}, "notes": ["A learned potential took the relaxation's first steps, and DFT finished it. No distortion of lower symmetry was looked for, except any that an order of spins or orbitals brings, so the crystal may be unstable against one.", "The values with spin–orbit coupling rest on a further run, with no atom moved. All the others leave it out.", "The hull is built from a list of measured and predicted phases of these elements, in the same method. Most of those were relaxed by a learned potential and then loosely by DFT, which in a few left the potential's cell as it was.", "A label such as Ca1 counts that element's sites, in the structure's order.", "The formation energy is relative to fcc Ca, hcp Mg and trigonal Te.", "Our list of phases has no other structure of this formula, so none was compared.", "The gap in r²SCAN+rVV10 is typically 20 to 30% too narrow, by our tests.", "With spin–orbit coupling a gap in r²SCAN+rVV10 is usually too narrow, so it needn't be nearer the real one than the gap without."], "values": {"formation_energy_eV_per_atom": -1.667, "energy_above_hull_meV_per_atom": 36, "cohesive_energy_eV_per_atom": 3.98, "band_gap_eV": 1.84, "gap_is_direct": true, "least_direct_gap_eV": 1.84, "density_g_per_cm3": 4.44, "volume_Å3_per_atom": 30.59, "magnetic_order": "none", "formation_energy_with_spin_orbit_eV_per_atom": -1.658, "band_gap_with_spin_orbit_eV": 1.57, "least_direct_gap_with_spin_orbit_eV": 1.57, "dimensions_of_bonding": 3, "is_polar": false, "nearest_neighbours_Å": {"Mg–Te": 3.0, "Ca–Te": 3.07}, "neighbours": {"Ca1": "6 Te (4 at 3.13 and 2 at 3.23 Å) [CaTe₆ octahedron]", "Ca2": "6 Te (1 at 3.07, 4 at 3.13 and 1 at 3.16 Å) [CaTe₆ octahedron]", "Mg": "6 Te (2 at 3.00 and 4 at 3.13 Å) [MgTe₆ octahedron]", "Te1": "6 Ca (4 at 3.13 and 2 at 3.16 Å)", "Te2": "2 Ca at 3.07 Å and 4 Mg at 3.13 Å", "Te3": "1 Mg at 3.00 Å and 5 Ca (4 at 3.13 and 1 at 3.23 Å)"}, "lowest_mixture_of_other_formulas": [{"formula": "CaTe", "space_group": "Fm-3m", "share_of_atoms": 0.75, "formation_energy_eV_per_atom": -1.927, "structure_is_from": "the Materials Project"}, {"formula": "MgTe", "space_group": "P6_3mc", "share_of_atoms": 0.25, "formation_energy_eV_per_atom": -1.029, "structure_is_from": "the Materials Project"}], "energy_above_that_mixture_meV_per_atom": 36}, "structure": {"cell": {"a": 4.432, "c": 12.46}, "sites": [["Ca", "1a", 0, 0, 0], ["Ca", "2h", 0.5, 0.5, 0.2533], ["Mg", "1b", 0, 0, 0.5], ["Te", "1c", 0.5, 0.5, 0], ["Te", "1d", 0.5, 0.5, 0.5], ["Te", "2g", 0, 0, 0.259]], "relaxed_in": "r²SCAN+rVV10", "before_relaxation": {"source": "a calculated one from the Alexandria database", "space_group": "P4/mmm", "cell": {"a": 4.466, "c": 12.569}, "sites": [["Ca", "1a", 0, 0, 0], ["Ca", "2h", 0.5, 0.5, 0.2534], ["Mg", "1b", 0, 0, 0.5], ["Te", "1c", 0.5, 0.5, 0], ["Te", "1d", 0.5, 0.5, 0.5], ["Te", "2g", 0, 0, 0.2591]]}}, "notes_on_the_results": {"notes": ["Through its 6 Te, Ca1 shares edges with 12 Ca, and corners with 4 Ca (Ca–Te–Ca 180°) and 2 Mg. Through its 6 Te, Ca2 shares edges with 8 Ca and 4 Mg, and corners with 6 Ca (Ca–Te–Ca 177 to 180°). Through its 6 Te, Mg shares edges with 8 Ca and 4 Mg, and corners with 2 Ca and 4 Mg (Mg–Te–Mg 180°).", "No moments survive from a start with parallel spins.", "The band gap is direct, at Γ."], "on_the_method": {"known_error": "On compounds with a large volume per atom in our tests, it missed measured formation enthalpies by 0.06 eV per atom and volumes by 1.7% on average. Its competing phases and elements may have used any of our builds. Put on one zero, their energies agreed within 0.13 meV per atom in nine of ten, but about one magnetic run in fifty ended in another state."}}, "run_times": {"relaxation_and_ground_state": ["The learned potential PET-MAD, first guess at the structure, which DFT may not use (8 atoms): 10 s on 4 vCPUs (AMD EPYC).", "r²SCAN+rVV10 single point, 3 runs (8 atoms): from 6 s (32 k-points) to 11 s (144 k-points) on 4 vCPUs (AMD EPYC), summing to 28 s.", "r²SCAN+rVV10 relaxation (8 atoms, 36 k-points, 4 steps): 11 s on 4 vCPUs (AMD EPYC).", "r²SCAN+rVV10 single point with band energies, 2 runs (8 atoms, 36 k-points): 7 s (bands at 6 k-points) and 13 s (bands at 39 k-points) on 4 vCPUs (AMD EPYC).", "r²SCAN+rVV10+SOC single point with band energies, 2 runs (8 atoms, 32 k-points): 8 s (bands at 9 k-points) and 9 s (with a search for the band edges over many further k-points) on 16 vCPUs.", "Together these used 9.1 vCPU-minutes."]}}